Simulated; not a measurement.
{"formula": "C14H13IN2O3", "space_group": "P-1", "property": "band gap", "method": {"name": "HSE06, without phonons or spin–orbit coupling, but for the values that name the coupling", "program": "dft", "known_error": ""}, "notes": ["The change that spin–orbit coupling makes to the gap is from HSE06 made self-consistent with it.", "Coordinates of k are in the reciprocal axes of the conventional cell."], "structure": {"cell": {"a": 7.761, "b": 9.486, "c": 10.046, "alpha": 114.08, "beta": 91.57, "gamma": 97.04}, "sites": [["C", "2i", 0.0042, 0.2819, 0.2837], ["C", "2i", 0.0614, 0.321, 0.4282], ["C", "2i", 0.1364, 0.7705, 0.1393], ["C", "2i", 0.1213, 0.2577, 0.1772], ["C", "2i", 0.1438, 0.9167, 0.2582], ["C", "2i", 0.2191, 0.9424, 0.3944], ["C", "2i", 0.2151, 0.6542, 0.1607], ["C", "2i", 0.1949, 0.3656, 0.7083], ["C", "2i", 0.2397, 0.3381, 0.4662], ["C", "2i", 0.288, 0.8229, 0.4152], ["C", "2i", 0.289, 0.6792, 0.2961], ["C", "2i", 0.3, 0.2789, 0.216], ["C", "2i", 0.3586, 0.3213, 0.3602], ["C", "2i", 0.3436, 0.9749, 0.6717], ["H", "2i", 0.0324, 0.663, 0.4911], ["H", "2i", 0.0907, 1.0099, 0.2444], ["H", "2i", 0.1337, 0.7352, 0.7493], ["H", "2i", 0.1246, 0.466, 0.7451], ["H", "2i", 0.1026, 0.2574, 0.6649], ["H", "2i", 0.2239, 0.056, 0.484], ["H", "2i", 0.2117, 0.5422, 0.0686], ["H", "2i", 0.2079, 0.9928, 0.6861], ["H", "2i", 0.2776, 0.3703, 0.7997], ["H", "2i", 0.348, 0.5896, 0.3133], ["H", "2i", 0.3975, 0.9577, 0.7641], ["H", "2i", 0.4194, 0.0765, 0.6651], ["H", "2i", 0.496, 0.3391, 0.3935], ["O", "2i", 0.1157, 0.0883, 0.9349], ["O", "2i", 0.3108, 0.369, 0.6009], ["O", "2i", 0.3562, 0.8354, 0.5451], ["N", "2i", 0.0612, 0.7235, -0.0026], ["N", "2i", 0.054, 0.2019, 0.0262], ["I", "2i", 0.4906, 0.266, 0.0688]], "relaxed_in": "r²SCAN+rVV10", "starting_structure": "a measured one from the Crystallography Open Database"}, "values": {"band_gap_eV": 3.1, "gap_type": "indirect, but nearly direct", "valence_top_at": "zone-boundary point k = (0.5, −0.5, 0.5)", "conduction_bottom_at": "zone-boundary point k = (0.5, 0, 0)", "least_direct_gap_eV": 3.12, "least_direct_gap_at": "zone-boundary point k = (0.5, 0, −0.5)", "band_gap_with_spin_orbit_eV": 3.1, "least_direct_gap_with_spin_orbit_eV": 3.12}, "ground_state": {"method": "r²SCAN+rVV10", "program": "dft", "energy_above_hull_meV_per_atom": 361, "band_gap_eV": 2.38, "band_gap_with_spin_orbit_eV": 2.38, "magnetic_order": "none"}, "notes_on_the_results": {"notes": ["The remaining notes are on the crystal's structure and ground state.", "Its volume ends 8% smaller than in the measured structure from which it began. The calculation leaves out thermal and zero-point expansion."]}, "run_times": {"this_property": ["HSE06 single point with band energies, 2 runs (66 atoms): 18 s (8 k-points, bands at 3 k-points) and 25 s (18 k-points, bands at 6 k-points) on 32 vCPUs (AMD EPYC).", "HSE06+SOC single point with band energies (66 atoms, 8 k-points, bands at 3 k-points): 4.8 min on 32 vCPUs (Intel Xeon).", "Together these used 2.9 vCPU-hours."]}}